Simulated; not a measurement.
{"formula": "V12Ga3Ge", "space_group": "Pmmm", "property": "orbital make-up of the electronic states", "method": {"name": "r²SCAN, with Löwdin's projections of the states", "program": "our DFT code", "known_error": "In our tests on 61 crystals, our DFT code and VASP agreed within 0.05 eV on a centre and 1 point on a share nine times in ten, but another choice of orbitals often changes a share by 10 to 60% of itself, and typically moves a centre by 0.1 eV, or by 0.3 for an early metal's d and 0.7 for a metal's p."}, "notes": ["Our DFT code projects the states on free atoms' orbitals, made orthogonal by Löwdin's method, and our own script averages over energy, so counts and shares are approximate.", "A shell's centre is the mean energy of the middle 80% of its filled states, over all its element's atoms, and its marks are the means around their 10% and 90% points. Its count includes its share of the bonds, so a formally empty shell has one too.", "Energies are from the Fermi level, and states are counted down to −17 eV. A shell may have gaps between its marks, so its centre is a mean and needn't be a level. Weight in a distant band can pull a mark far out, and the centre too.", "Densities of states are of both spins, and are converged to about 5%, except beside narrow peaks and in dips. Those at the Fermi level are averaged over about 0.1 eV, so beside a steep edge they take in its tail.", "The rest of the states lies in shells that aren't named, such as most elements' outer s, or in no orbital, as between the atoms. Most metals' empty p shells aren't projected on, so their neighbours' counts and shares take in part of that weight.", "The remaining notes are on the crystal's structure and ground state.", "r²SCAN can give a metal moments that are too large, or that the real one lacks, and can choose the wrong order."], "values": {"filled_shells": {"V 3d": {"electrons_per_atom": 4.0, "centre_eV": -1.48, "lower_mark_eV": -3.5, "upper_mark_eV": -0.2}, "Ga 4s": {"electrons_per_atom": 1.2, "centre_eV": -7.32, "lower_mark_eV": -8.3, "upper_mark_eV": -4.5}, "Ga 4p": {"electrons_per_atom": 2.7, "centre_eV": -2.86, "lower_mark_eV": -4.8, "upper_mark_eV": -1.0}, "Ge 4s": {"electrons_per_atom": 1.3, "centre_eV": -9.64, "lower_mark_eV": -10.3, "upper_mark_eV": -6.4}, "Ge 4p": {"electrons_per_atom": 3.2, "centre_eV": -3.66, "lower_mark_eV": -5.0, "upper_mark_eV": -1.5}}, "states_at_the_fermi_level_per_eV_per_atom": 1.08, "mean_states_per_eV_per_atom_in_ranges_from_the_fermi_level": {"−1.5 to 0 eV": 1.15, "−0.3 to 0 eV": 1.5, "0 to 0.3 eV": 1.1, "0 to 1.5 eV": 0.73}, "shares_at_the_fermi_level_percent": {"V 3d": 88, "Ga 4p": 4, "Ge 4p": 1, "the rest": 6}, "states_at_the_fermi_level_per_eV_per_atom_of_its_element": {"V 3d": 1.27, "Ga 4s": 0.019, "Ga 4p": 0.25, "Ge 4s": 0.016, "Ge 4p": 0.18}}, "structure": {"cell": {"a": 4.753, "b": 4.759, "c": 9.493}, "sites": [["V", "2m", 0, 0.2496, 0], ["V", "2n", 0, 0.2517, 0.5], ["V", "2s", 0.5, 0, 0.1228], ["V", "2s", 0.5, 0, 0.3735], ["V", "4x", 0.2507, 0.5, 0.2518], ["Ga", "1f", 0.5, 0.5, 0], ["Ga", "2q", 0, 0, 0.2506], ["Ge", "1h", 0.5, 0.5, 0.5]], "relaxed_in": "r²SCAN", "starting_structure": "a calculated one from the Alexandria database"}, "ground_state": {"method": "r²SCAN", "program": "our DFT code", "energy_above_hull_meV_per_atom": 37, "magnetic_order": "ferromagnetic"}, "notes_on_the_results": {"notes": ["Within 1.5 eV of the Fermi level the density of states, per eV and atom and averaged over about 0.1 eV, is highest (1.68) at −0.25 eV. It stays above half of that from −0.83 to +0.38 eV. Within 1.5 eV of the Fermi level it is lowest (0.46) at +0.65 eV."]}, "run_times": {"this_property": ["Our DFT code, r²SCAN single point with density of states (16 atoms, 256 k-points, 1,372-point k-mesh for the density of states, spin-polarised): 2.1 min on 16 vCPUs (AMD EPYC)."]}}